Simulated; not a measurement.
{"formula": "Hg3ZnS4", "space_group": "P-43m", "property": "point defect", "of": {"defect": "S on Zn's site"}, "method": {"name": "DD-RSH-CAM supercell at one k-point, with the atoms held where r²SCAN+rVV10 left them after a search in PBEsol, and corrected for its size", "program": "VASP 6.6.1, with our DFT code for the band gap and the permittivities, and pydefect 0.10.1 for the correction", "known_error": "This sort of defect wasn't checked systematically, but donors' levels deeper than 0.1 eV were 0.4 eV from measured ones on average, and anion vacancies' 0.2 eV."}, "notes": ["Those differ slightly, which adds to the error of any difference between the runs, and can by itself fail a check.", "Charges from +4 to −2 were calculated, in a supercell of 48 atoms whose images lie 10.0 Å apart. There, at one mean-value k-point, away from Γ, VASP relaxed 25 defect structures with PBEsol, and then, with r²SCAN+rVV10, the best at each charge that the defect held. A relaxation stops, often at its first step in the second functional, once it is predicted to gain under 4 meV more in the first or 8 meV in the second, and that gain is counted. One that runs out of steps may have up to 50 meV left. The size correction (after Kumagai and Oba) uses a static permittivity of 18.5, from our DFT code's perturbation theory with r²SCAN. That functional gives this crystal a direct gap of only 0.44 eV, so the permittivity is a rough one, from a coarse k-mesh that avoids the points of high symmetry.", "VASP then ran DD-RSH-CAM on seven of the defect's structures and on the perfect cell, with the atoms held. Those are the states that were stable in r²SCAN or might become so, and the hybrid hasn't tested any other charge. The valence-band top is the perfect cell's highest level, moved by r²SCAN's step from its k-point to the true top, and the gap of 1.3 eV is DD-RSH-CAM's by our DFT code. These values leave out spin–orbit coupling, which narrows the ground state's gap by 0.04 eV. DD-RSH-CAM's share of exact exchange falls from 100% at short range to 12% at long range, which is the inverse of the crystal's electronic permittivity, and is half way between at 0.4 Å.", "Only the nearest neighbours are listed, so longer bonds may be left out."], "caution": "Some of these results are doubtful; see the notes after them.", "structure": {"cell": {"a": 5.757}, "sites": [["Hg", "3c", 0, 0.5, 0.5], ["Zn", "1a", 0, 0, 0], ["S", "4e", 0.2343, 0.2343, 0.2343]], "relaxed_in": "r²SCAN+rVV10", "starting_structure": "a calculated one from the Alexandria database"}, "values": {"host_band_gap_eV": 1.28, "stable_charges": [4, 2, 1, 0], "transition_levels": [{"charges": "+4/+2", "above_valence_band_eV": 0.26, "below_conduction_band_eV": 1.02}, {"charges": "+2/+1", "above_valence_band_eV": 0.45, "below_conduction_band_eV": 0.83}, {"charges": "+1/0", "above_valence_band_eV": 0.81, "below_conduction_band_eV": 0.47}]}, "ground_state": {"method": "r²SCAN+rVV10", "program": "our DFT code", "energy_above_hull_meV_per_atom": 42, "magnetic_order": "none"}, "notes_on_the_results": {"notes": ["As the Fermi level rises through the gap, the defect's charge goes from +4 to +2, then +1, then 0. (+4/+2) lies 0.26 eV above the valence-band top and 1.02 eV below the conduction-band bottom. It takes more than one electron at once (negative U), and there the charge +3 lies 0.21 eV higher. (+2/+1) lies 0.45 eV above the valence-band top and 0.83 eV below the conduction-band bottom. (+1/0) lies 0.81 eV above the valence-band top and 0.47 eV below the conduction-band bottom. No negative state was found to be stable in the gap (though the crossing (0/−1) lies only 0.36 eV inside the conduction band).", "Counting from the valence-band top, the study from r²SCAN+rVV10's energies, in HSE06's gap of 1.0 eV, has (+2/+1) at 0.34 eV; (+1/0) at 0.64 eV. That puts (+2/+1) 0.71 eV and (+1/0) 0.41 eV below HSE06's conduction-band bottom.", "At a charge of +4, it has 4 S at 1.97 to 2.19 Å, where Zn had 4 S at 2.34 Å. At a charge of +2, it has 2 S at 2.02 Å, where Zn had 4 S at 2.34 Å (of which 2 S are now 2.74 to 2.81 Å away), and lies 0.3 Å off the site. At a charge of +1, with one unpaired electron and 42% of the atoms' spin on one S, it has 2 S at 2.03 Å, where Zn had 4 S at 2.34 Å (of which 2 S are now 2.97 to 2.99 Å away), and lies 0.7 Å off the site. At a charge of 0, it has 2 S at 2.10 Å, where Zn had 4 S at 2.34 Å (of which 2 S are now 2.95 to 3.20 Å away), and lies 1.0 Å off the site.", "At a charge of +4, DD-RSH-CAM leaves a force of 1.1 eV/Å, net of any in the perfect cell, on an atom, so that state might gain up to some tenths of an eV by relaxing.", "That near the valence-band top, and at so high a charge, (+4/+2) may not lie in the gap at all, given the error of the correction for the cell's size.", "The remaining notes are on the crystal's structure and ground state.", "In r²SCAN+rVV10, a gap as narrow as this crystal's is often half the real one, or less."]}, "run_times": {"this_property": ["Our DFT code, r²SCAN DFPT permittivity and Born charges with their ground state (8 atoms, 256 k-points, further k-points of its own for the field's response): 1.7 min on 4 vCPUs (AMD EPYC 7R13).", "Our DFT code, RPA@r²SCAN dielectric matrix at one q-point with its ground state (8 atoms, 4 k-points, 796 empty bands, 150 eV screening cutoff): 12 s on 16 vCPUs (AMD EPYC).", "Our DFT code, DD-RSH-CAM single point (8 atoms, 5×5×5 k-mesh): 31 s on 16 vCPUs (AMD EPYC).", "Our DFT code, DD-RSH-CAM's screened stand-in single point with band energies (8 atoms, 5×5×5 k-mesh, bands at 2 k-points): 64 s on 16 vCPUs (AMD EPYC).", "Our DFT code, r²SCAN single point, 2 runs (8 atoms): 4 s (54 k-points) and 6 s (256 k-points) on 4 vCPUs (AMD EPYC).", "Our DFT code, r²SCAN single point with band energies, 3 runs (8 atoms): from 5 s (128 k-points, bands at 2 k-points) to 12 s (128 k-points, bands at 48 k-points) on 4 vCPUs (AMD EPYC), summing to 25 s.", "Our DFT code, HSE06 single point with band energies (8 atoms, 5×5×5 k-mesh, bands at 2 k-points): 45 s on 16 vCPUs (AMD EPYC).", "Our DFT code, r²SCAN DFPT permittivity and Born charges with their ground state (8 atoms, 54 k-points): 1.7 min on 4 vCPUs (AMD EPYC).", "Our DFT code, r²SCAN DFPT Γ-point phonons with their ground state (8 atoms, 54 k-points): 9.4 min on 4 vCPUs (AMD EPYC).", "pydefect, finite-size charge corrections, 32 runs: 2 to 3 s each on 4 vCPUs, summing to 68 s.", "Its runs, timed or not, include those on the perfect crystal, and the semilocal search for the defect's structures."]}}